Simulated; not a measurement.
{"conductor": "CoSi2 (fluorite)", "space_group": "Fm-3m (225)", "shape": "a free-standing (111) film with both faces ending in Si that, as cut, lies 0.77 Å above the next layer, of Co", "atoms_in_the_bare_cut's_repeat": "Co2Si4", "cover_on_the_upper_face": "Cl", "nominal_thickness_nm_at_r²SCAN's_lattice": 0.61, "series": ["The (111) films of CoSi2 (fluorite) with both faces ending in Si that, as cut, lies 0.77 Å above the next layer, of Co, with Cl on the upper face", "Covers on the 0.61 nm (111) film of CoSi2 (fluorite) with both faces ending in Si that, as cut, lies 0.77 Å above the next layer, of Co"], "about": "The ballistic conductance counts the channels that are open along the current, with the atoms at rest. It's the most that this perfect periodic structure could pass, with ideal contacts, and isn't a resistivity: a real line conducts far less once it's longer than a mean free path, and roughness can scatter its surface's states most.", "method": "Plane-wave PAW DFT in VASP, in r²SCAN, PBEsol and RPBE, at 450 eV, with the datasets Si, Cl and Co, about 13 Å of vacuum and no dipole correction. The structure is r²SCAN's, and in PBEsol and RPBE it's scaled evenly to that method's own bulk volume, without being relaxed again. The self-consistent run, which gives the work function, has a Gaussian smearing of 0.06 eV, and k-points that span 60 Å or more. In its fixed potential we took the bands and their slopes at 1381 k-points in r²SCAN, on a mesh that is 4 times as fine near the Fermi level. Our own script then continued each level linearly across its cell of that mesh, found the chemical potential at 300 K, and averaged the number of open channels over the electrons' energies. The bulk's values are calculated likewise, along the same direction. The nominal thickness is that of a layer that holds the conductor's atoms at the bulk's mean volume for an atom. The adsorption energy is over the bare film and half of a molecule of Cl2, at 0 K and with no zero-point energy, so a negative one binds. 1 fΩ m² is 10⁻¹⁵ Ω m², and one quantum is 77.5 µS.", "structure_found_by": "It's a flat cut through the crystal. It keeps r²SCAN's bulk lattice along its plane, in the shortest repeat. PBEsol relaxed all its atoms, both as cut and from a shaken start with no symmetry. The shaken one ended no lower, to within 4 meV, so r²SCAN then relaxed the other. Longer repeats and other packings weren't searched, so it needn't be the lowest form, and a real film might reconstruct or break up. One Cl atom in each repeat was then set on the upper face at 6 places in turn, and the whole film was shaken and relaxed in PBEsol. Those ended up to 0.22 eV apart, and r²SCAN relaxed the lowest, in any symmetry that it nearly had and that cost it no energy. It did the same for the next that was over 0.02 eV higher, and this is the lower of the two. Other coverages, other orders and starts beneath the face weren't tried. The cover has one atom in each repeat of the bare film, or 8.2 per nm². It's perfectly ordered, so it changes the bands but scatters nothing. Its atoms lie 3.8 Å apart, in rows that are 3.3 Å apart and run at 60° to [10-1] and 30° to [1-21]. r²SCAN's relaxation has 0.1 eV of smearing, and k-points that span 40 Å or more. With those it also tried a start with parallel moments and one with mixed signs. No moment of 0.1 μB stayed that lowers the cell by 3 meV, so the final runs start with no spin.", "tests": "Our sums gave free electrons' exact conductance within 1% in one, two and three dimensions, but they can miscount at a node or a small gap, usually upwards, unless the mesh there is very fine. Several metals' bulk conductances are within about 1% of those that a second code, our DFT code, gave by another method, and CoSi's and CuAl2's within 3%. A finer mesh moved most tested bulks' by at most about 1%. In seven films, of Cu, Ru, Mo, NiAl, MoP, CoSi and NbAs, a cutoff of 600 eV, 5 Å more vacuum, denser k-points or a finer mesh for the bands moved r²SCAN's conductance by at most 1.1%, its excess energy by 0.4% and its work function by 0.03 eV (0.7%). ", "lab_check": "The conductance hasn't been checked against measurements. The work functions missed our check, on 24 clean faces of ten elements, in films of 1.5 nm or more, against Derry, Kern and Worth's recommended values (as arXiv:1902.07811 quotes them). On average r²SCAN's were 0.28 eV (5.9%) off, PBEsol's 0.20 eV (4.2%) and RPBE's 0.41 eV (8.7%), mostly too low, where our mark was 5%. Their changes between faces were 38 to 43% off, against a mark of 35%, though about 89% had the right sign.", "results": {"r²SCAN": {"ballistic_conductance_along": {"[10-1]": {"in_quanta_of_2e2_over_h_per_nm_of_width": 4.11, "per_area_of_the_cross_section_per_fOhm_m2": 0.519, "the_bulk's_per_fOhm_m2": 0.799, "over_the_bulk's": 0.65, "over_the_bare_film's": 0.486, "quanta_with_the_chemical_potential_shifted_by_eV": {"-0.2": 5.25, "-0.1": 4.72, "+0.1": 3.53, "+0.2": 3.29}, "conductivity_over_the_bulk's_if_all_states_had_one_lifetime": 0.633}, "[1-21]": {"in_quanta_of_2e2_over_h_per_nm_of_width": 4.3, "per_area_of_the_cross_section_per_fOhm_m2": 0.543, "the_bulk's_per_fOhm_m2": 0.812, "over_the_bulk's": 0.668, "over_the_bare_film's": 0.524, "quanta_with_the_chemical_potential_shifted_by_eV": {"-0.2": 5.45, "-0.1": 4.92, "+0.1": 3.7, "+0.2": 3.45}, "conductivity_over_the_bulk's_if_all_states_had_one_lifetime": 0.682}}, "density_of_states_at_the_chemical_potential_per_eV_and_atom_of_the_conductor": 0.23, "the_bulk's_density_of_states": 0.32, "mean_of_the_two_faces'_work_functions_eV": 4.98, "adsorption_energy_eV_per_atom": -1.94}, "PBEsol": {"lengths_scaled_by": 0.9999, "ballistic_conductance_along": {"[10-1]": {"in_quanta_of_2e2_over_h_per_nm_of_width": 4.03, "per_area_of_the_cross_section_per_fOhm_m2": 0.509, "the_bulk's_per_fOhm_m2": 0.804, "over_the_bulk's": 0.634, "over_the_bare_film's": 0.48, "quanta_with_the_chemical_potential_shifted_by_eV": {"-0.2": 5.25, "-0.1": 4.7, "+0.1": 3.52, "+0.2": 3.3}, "conductivity_over_the_bulk's_if_all_states_had_one_lifetime": 0.614}, "[1-21]": {"in_quanta_of_2e2_over_h_per_nm_of_width": 4.26, "per_area_of_the_cross_section_per_fOhm_m2": 0.537, "the_bulk's_per_fOhm_m2": 0.819, "over_the_bulk's": 0.656, "over_the_bare_film's": 0.521, "quanta_with_the_chemical_potential_shifted_by_eV": {"-0.2": 5.48, "-0.1": 4.93, "+0.1": 3.73, "+0.2": 3.5}, "conductivity_over_the_bulk's_if_all_states_had_one_lifetime": 0.671}}, "density_of_states_at_the_chemical_potential_per_eV_and_atom_of_the_conductor": 0.233, "the_bulk's_density_of_states": 0.337, "mean_of_the_two_faces'_work_functions_eV": 4.89, "adsorption_energy_eV_per_atom": -1.84}, "RPBE": {"lengths_scaled_by": 1.0134, "ballistic_conductance_along": {"[10-1]": {"in_quanta_of_2e2_over_h_per_nm_of_width": 4.08, "per_area_of_the_cross_section_per_fOhm_m2": 0.508, "the_bulk's_per_fOhm_m2": 0.783, "over_the_bulk's": 0.649, "over_the_bare_film's": 0.49, "quanta_with_the_chemical_potential_shifted_by_eV": {"-0.2": 5.26, "-0.1": 4.71, "+0.1": 3.47, "+0.2": 3.22}, "conductivity_over_the_bulk's_if_all_states_had_one_lifetime": 0.62}, "[1-21]": {"in_quanta_of_2e2_over_h_per_nm_of_width": 4.29, "per_area_of_the_cross_section_per_fOhm_m2": 0.535, "the_bulk's_per_fOhm_m2": 0.798, "over_the_bulk's": 0.67, "over_the_bare_film's": 0.532, "quanta_with_the_chemical_potential_shifted_by_eV": {"-0.2": 5.47, "-0.1": 4.93, "+0.1": 3.68, "+0.2": 3.42}, "conductivity_over_the_bulk's_if_all_states_had_one_lifetime": 0.676}}, "density_of_states_at_the_chemical_potential_per_eV_and_atom_of_the_conductor": 0.252, "the_bulk's_density_of_states": 0.354, "mean_of_the_two_faces'_work_functions_eV": 4.83, "adsorption_energy_eV_per_atom": -1.47}}, "agreement_on_the_conductance_per_area": {"[10-1]": {"range_across_methods_as_percent_of_their_mean": 2, "it_is": "below the bulk's in every method"}, "[1-21]": {"range_across_methods_as_percent_of_their_mean": 1, "it_is": "below the bulk's in every method"}}, "inside_the_film": {"about": "In r²SCAN. The shares of the conductance along [10-1] weigh each state by its projections on the atoms' spheres, which favour d orbitals.", "layers": 6, "spacings_of_the_top_layers_in_the_bulk_and_here_A": [[0.767, 0.451], [0.767, 0.836], [1.534, 1.513]], "the_cover": {"atoms_per_nm2": 8.2, "height_over_the_conductor's_highest_atom_A": 1.78, "bonds_within_1.25_times_its_shortest_A": {"Si": [2.14], "Co": [2.44]}, "percent_of_the_conductance": 1.4}, "percent_of_the_conductance_by_layer_from_the_top": [["Si", 4.8], ["Co", 24.9], ["Si", 3.8], ["Si", 6.3], ["Co", 50.1], ["Si", 8.6]]}, "structure_in_r²SCAN": {"repeat_A": [[3.757, 0.0, 0.0], [1.8785, 3.2536, 0.0]], "currents'_directions": {"[10-1]": [1.0, 0.0, 0.0], "[1-21]": [0.0, -1.0, 0.0]}, "atoms_A": [["Si", -0.036, 0.031, 7.625], ["Co", 3.723, 2.202, 8.308], ["Si", 1.845, 1.117, 9.036], ["Si", 3.703, 2.19, 10.549], ["Co", 1.866, 1.13, 11.385], ["Si", -0.02, 0.04, 11.835], ["Cl", 1.018, 0.639, 13.614]]}, "run_times": ["r²SCAN relaxation of a bulk crystal, in VASP, 2 runs (3 atoms): 20 to 49 s each on 16 vCPUs (AMD EPYC).", "r²SCAN bands of a bulk crystal, in VASP (3 atoms): 301 s on 32 vCPUs (AMD EPYC).", "PBEsol relaxation of a bulk crystal, in VASP, 2 runs (3 atoms): 12 to 26 s each on 16 vCPUs (AMD EPYC).", "PBEsol bands of a bulk crystal, in VASP (3 atoms): 138 s on 32 vCPUs (AMD EPYC).", "RPBE relaxation of a bulk crystal, in VASP, 2 runs (3 atoms): 9 to 20 s each on 16 vCPUs (AMD EPYC).", "RPBE bands of a bulk crystal, in VASP (3 atoms): 169 s on 32 vCPUs (AMD EPYC).", "PBEsol relaxation of a film, in VASP, 10 runs (6 to 7 atoms): 27 to 1,049 s each on 16 vCPUs (AMD EPYC, Intel Xeon).", "r²SCAN relaxation of a film, in VASP, 3 runs (6 to 7 atoms): 180 to 542 s each on 16 vCPUs (AMD EPYC).", "r²SCAN single point of a film, in VASP, 7 runs (6 to 7 atoms): 65 to 284 s each on 16 vCPUs (AMD EPYC, Intel Xeon).", "r²SCAN bands of a film, in VASP, 2 runs (6 to 7 atoms): 671 to 3,305 s each on 16 vCPUs (AMD EPYC).", "r²SCAN single point of a bulk crystal, in VASP (3 atoms): 129 s on 16 vCPUs (AMD EPYC).", "PBEsol bands of a film, in VASP, 2 runs (6 to 7 atoms): 401 to 1,468 s each on 16 vCPUs (Intel Xeon).", "PBEsol single point of a bulk crystal, in VASP (3 atoms): 29 s on 16 vCPUs (AMD EPYC).", "RPBE bands of a film, in VASP, 2 runs (6 to 7 atoms): 410 to 1,186 s each on 16 vCPUs (AMD EPYC).", "RPBE single point of a bulk crystal, in VASP (3 atoms): 45 s on 16 vCPUs (AMD EPYC).", "r²SCAN relaxation of a molecule, in VASP, 2 runs (2 atoms): 20 to 36 s each on 16 vCPUs (Intel Xeon).", "r²SCAN single point of a molecule, in VASP (2 atoms): 18 s on 16 vCPUs (AMD EPYC).", "PBEsol single point of a film, in VASP (6 atoms): 32 s on 16 vCPUs (AMD EPYC).", "PBEsol relaxation of a molecule, in VASP, 2 runs (2 atoms): 10 to 11 s each on 16 vCPUs (Intel Xeon).", "PBEsol single point of a molecule, in VASP (2 atoms): 6 s on 16 vCPUs (Intel Xeon).", "RPBE single point of a film, in VASP (6 atoms): 38 s on 16 vCPUs (AMD EPYC).", "RPBE relaxation of a molecule, in VASP, 2 runs (2 atoms): 8 to 14 s each on 16 vCPUs (AMD EPYC).", "RPBE single point of a molecule, in VASP (2 atoms): 9 s on 16 vCPUs (AMD EPYC)."]}